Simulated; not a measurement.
{"formula": "KMn2Cr3Te8", "space_group": "C2/m", "property": "band gap", "method": {"name": "HSE06, without phonons or spin–orbit coupling", "program": "dft", "known_error": "In our tests HSE06 left no gap in two magnets that are measured to have one of about 1 eV or more."}, "notes": ["The calculation keeps the crystal's symmetry, so it could miss a gap that needs orbitals or charges to order, or atoms to pair.", "The remaining notes are on the crystal's structure and ground state.", "r²SCAN+rVV10 can give a metal moments that are too large, or that the real one lacks, and can choose the wrong order."], "structure": {"cell": {"a": 20.334, "b": 3.982, "c": 9.686, "beta": 105.02}, "sites": [["K", "2a", 0, 0, 0], ["Mn", "4i", 0.2054, 0, 0.8415], ["Cr", "2d", 0, 0.5, 0.5], ["Cr", "4i", 0.1593, 0, 0.4888], ["Te", "4i", 0.0716, 0, 0.6616], ["Te", "4i", 0.2595, 0, 0.3441], ["Te", "4i", 0.3378, 0, 0.0052], ["Te", "4i", 0.4129, 0, 0.6733]], "relaxed_in": "r²SCAN+rVV10", "starting_structure": "a calculated one, made by putting other elements into a structure from the Materials Project or the Crystallography Open Database and relaxing it with the learned potential PET-OMat"}, "values": {"band_gap_eV": 0.0}, "ground_state": {"method": "r²SCAN+rVV10", "program": "dft", "energy_above_hull_meV_per_atom": 13, "band_gap_eV": 0.0, "band_gap_with_spin_orbit_eV": 0.0, "magnetic_order": "ferromagnetic"}, "notes_on_the_results": {"notes": ["It isn't counted as a half-metal in HSE06: the minority spin has a gap of 1.38 eV, but the Fermi level lies at or beyond its lower edge."]}, "run_times": {"this_property": ["HSE06 single point with band energies, 2 runs (14 atoms, 60 k-points, bands at 9 k-points, spin-polarised): 2.9 to 3.1 min each on 32 vCPUs (Intel Xeon).", "PBEsol+U single point, 6 runs (14 atoms, 10 k-points, spin-polarised): 18 to 37 s each on 4 vCPUs (Intel Xeon), summing to 2.6 min.", "PBEsol+U search for the lowest filling of the orbitals (14 atoms, 10 k-points, spin-polarised, light settings): 3.9 min on 4 vCPUs (Intel Xeon).", "Together these used 3.6 vCPU-hours."]}}